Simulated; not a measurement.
{"formula": "C8H20Cl3NPd", "space_group": "Immm", "property": "relaxed structure and formation energy", "method": {"name": "r²SCAN+rVV10", "program": "dft", "known_error": "On molecular and organic crystals with hydrogen in our tests, none with a Hubbard U, it put 14 formation energies 0.1 eV per atom below their measured enthalpies, and made volumes 5% too small, on average. Its competing phases and elements may have used any of our builds. Put on one zero, their energies agreed within 0.13 meV per atom in nine of ten, but about one magnetic run in fifty ended in another state."}, "notes": ["The hull is built from a list of measured and predicted phases of these elements, in the same method. Most of those were relaxed by a learned potential and then loosely by DFT, which in a few left the potential's cell as it was.", "In our tests the cohesive energies of 22 transition metals missed by 0.4 eV per atom on average, and a compound carries its elements' errors in proportion.", "The formation energy leaves out zero-point energy, which matters with so much hydrogen.", "The cohesive energy is relative to free atoms, and not to free molecules.", "An organic compound can lie far above the hull and still keep, since its bonds change only over high barriers.", "The groups are judged by their atoms' distances, and leave out bonds to metals.", "A label such as H1 counts that element's sites, in the structure's order.", "The formation energy is relative to N₂ molecules, H₂ molecules, fcc Pd (ferromagnetic in r²SCAN+rVV10, unlike the real metal; the moments lower that metal by about 10 meV per Pd atom), graphite and Cl₂ molecules.", "Our list of phases has no other structure of this formula, so none was compared."], "caution": "Some of these results are doubtful; see the notes after them.", "values": {"formation_energy_eV_per_atom": -0.277, "energy_above_hull_meV_per_atom": 73, "cohesive_energy_eV_per_atom": 3.96, "band_gap_eV": 1.93, "gap_is_direct": false, "least_direct_gap_eV": 1.97, "density_g_per_cm3": 1.69, "volume_Å3_per_atom": 10.2, "magnetic_order": "none", "covalent_groups_of_non_metals_per_formula_unit": {"C8H20N": 1}, "dimensions_of_bonding": 0, "is_polar": false, "nearest_neighbours_Å": {"H–C": 1.09, "N–C": 1.51, "Pd–Cl": 2.29}, "neighbours": {"N": "4 C (2 at 1.51 and 2 at 1.52 Å)", "H1, H2, H3, H4, H5 and H6": "1 C at 1.09 Å", "Pd": "4 Cl (2 at 2.29 and 2 at 2.33 Å) [PdCl₄ square, angles 86 to 96°]", "C1 and C3": "2 H at 1.09 Å (107 to 108° apart), 1 C at 1.51 Å and 1 N at 1.51 to 1.52 Å (C–C–N 115 to 116°)", "C2 and C4": "3 H at 1.09 Å and 1 C at 1.51 Å", "Cl1": "2 Pd at 2.33 Å (94° apart)", "Cl2": "1 Pd at 2.29 Å"}, "shortest_distances_of_other_pairs_Å": {"Pd–Pd": 3.4}, "lowest_mixture_of_other_formulas": [{"formula": "CH4", "space_group": "I-43m", "share_of_atoms": 0.606, "formation_energy_eV_per_atom": -0.258, "structure_is_from": "the Materials Project"}, {"formula": "(NH4)2PdCl4", "space_group": "P422", "share_of_atoms": 0.227, "formation_energy_eV_per_atom": -0.715, "structure_is_from": "our own calculations"}, {"formula": "C", "share_of_atoms": 0.121}, {"formula": "PdCl2", "space_group": "P2_1/c", "share_of_atoms": 0.045, "formation_energy_eV_per_atom": -0.712, "structure_is_from": "the Materials Project"}], "energy_above_that_mixture_meV_per_atom": 73}, "structure": {"cell": {"a": 8.648, "b": 12.144, "c": 12.825}, "sites": [["N", "4i", 0, 0, 0.2494], ["H", "8l", 0, 0.2727, 0.3272], ["H", "8m", 0.379, 0, 0.1652], ["H", "16o", 0.1016, 0.0911, 0.3701], ["H", "16o", 0.1021, 0.2227, 0.2178], ["H", "16o", 0.1245, 0.0724, 0.1275], ["H", "16o", 0.184, 0.4271, 0.2241], ["Pd", "4g", 0, 0.3601, 0], ["C", "8l", 0, 0.0997, 0.3206], ["C", "8l", 0, 0.21, 0.2662], ["C", "8m", 0.138, 0, 0.1769], ["C", "8m", 0.2947, 0, 0.2284], ["Cl", "4f", 0.1836, 0.5, 0], ["Cl", "8n", 0.1966, 0.2337, 0]], "relaxed_in": "r²SCAN+rVV10", "before_relaxation": {"source": "a measured one from the Crystallography Open Database", "space_group": "Immm", "cell": {"a": 8.792, "b": 12.309, "c": 13.281}, "sites": [["N", "4i", 0, 0, 0.2478], ["H", "8l", 0, 0.2632, 0.3179], ["H", "8m", 0.3665, 0, 0.1761], ["H", "16o", 0.0846, 0.0933, 0.3625], ["H", "16o", 0.0901, 0.2137, 0.2254], ["H", "16o", 0.1301, 0.0604, 0.1328], ["H", "16o", 0.2022, 0.4357, 0.2312], ["Pd", "4g", 0, 0.3624, 0], ["C", "8l", 0, 0.098, 0.317], ["C", "8l", 0, 0.2067, 0.2671], ["C", "8m", 0.1369, 0, 0.1782], ["C", "8m", 0.2877, 0, 0.2272], ["Cl", "4f", 0.1808, 0.5, 0], ["Cl", "8n", 0.1888, 0.2368, 0]]}}, "measured": ["Measured at 292 K: a = 8.792 Å, b = 12.309 Å and c = 13.281 Å (Acta Crystallographica C, 2004; COD 2014171). The relaxed volume is 6.3% smaller. In the measured cell, the relaxed fractional coordinates put every atom but H within 0.08 Å of its measured place, and every H within 0.22 Å. A measured place of H is often rough, above all where it was found with X-rays, which hardly see H and put it too near the atom that it is bonded to."], "notes_on_the_results": {"notes": ["DFT reaches this structure both by itself and after a learned potential has taken the relaxation's first steps. No distortion of lower symmetry was looked for, except any that an order of spins or orbitals brings, so the crystal may be unstable against one.", "Its volume ends 6% smaller than in the measured structure from which it began. The calculation leaves out thermal and zero-point expansion.", "Through its 4 Cl, Pd shares an edge with 1 Pd. That count leaves out N and C.", "The strongest bonds, judged by their lengths, form separate C₈H₂₀N and Pd₂Cl₆ groups, and the shortest contact between those is H–H at 2.09 Å. That joins two of one kind of part, and not parts of different kinds. Between atoms other than H it is C–Cl at 3.49 Å.", "No moments survive from a start with parallel spins.", "The band gap is indirect, from the zone-boundary point k = (0, 0.5, 0.5) to the zone-boundary point k = (0.5, 0, 0.5). The least direct gap lies at the zone-boundary point k = (0.5, 0.5, 0). Here k is in the reciprocal axes of the conventional cell.", "In our tests on crystals of molecules, so narrow a gap in r²SCAN+rVV10 was typically 25 to 40% narrower than HSE06's."]}, "run_times": {"relaxation_and_ground_state": ["The learned potential PET-MAD, first guess at the structure, which DFT may not use (66 atoms): 24 s on 4 vCPUs (Intel Xeon).", "r²SCAN+rVV10 single point, 2 runs (66 atoms, spin-polarised): 10 s (16 k-points) and 12 s (3×3×3 k-mesh) on 16 vCPUs (AMD EPYC).", "r²SCAN+rVV10 relaxation, 4 runs (66 atoms): from 15 s (72 k-points, 2 steps) to 21 s (3×3×3 k-mesh, 9 steps) on 16 vCPUs, summing to 68 s.", "r²SCAN+rVV10 single point with band energies, 2 runs (66 atoms, 3×3×3 k-mesh): 17 s (bands at 47 k-points) and 21 s (bands at 39 k-points) on 16 vCPUs.", "Together these used 36 vCPU-minutes."]}}